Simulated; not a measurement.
{"material": "A monolayer of SnS, of SnS's type, at +2% strain along y (with x held)", "series": ["A monolayer of SnS: the strain along y (with x held) changes"], "method": "Plane-wave PAW DFT in VASP, with static nuclei and a dipole correction, for a free-standing layer. It's relaxed in r²SCAN+rVV10 at 500 eV and 10×10 k-points, and everything is relaxed again in each of r²SCAN, PBEsol and LDA. The strain is from each method's own relaxed lattice (positive is tensile), and is held. No larger cell was tried, so an antipolar or other form could lie lower. HSE06 gives single points on the r²SCAN+rVV10 structures, at 350 eV and 8×8 k-points. Levels are generalised Kohn–Sham ones, on the mesh and the lines of symmetry, or for HSE06 on its mesh and at the main method's edges and valleys. Spin–orbit coupling is left out unless it's named, and starts with spin were tried in r²SCAN+rVV10. The layer's type of structure is assumed, and it may never have been made in that form. The polar form is tested by shaking it and relaxing it again without symmetry, in one cell. A reversal is the same in every cell, on the polar form's lattice. Its path is a climbing-image elastic band without symmetry, by way of the lowest of several forms that lie midway between the polarities. Any other of those that lies under that band's top gets a band too, and the lowest top, to within 1%, is the barrier. It's tested for a lower way beside it, by its curvatures or, if it's a midway form, by a shake. HSE06's barrier is only the highest of its energies at the summits and wells of r²SCAN+rVV10's path, and not its own saddle's. Real layers switch by nuclei and moving walls, so the barrier gives no coercive field or Curie temperature. The FFT grids are set by hand, so that compared runs share them, and VASP warns wherever one is under its accurate size.", "definitions": "The layer has two puckered planes, in a rectangular cell of 4 atoms. Its polar shift is the metals' along x (armchair), against the chalcogens that they face across the layer. The polarisation is the dipole per area, from Berry phases on the straight way from no shift, and the effective charge is a metal's share of that dipole over the shift. The barrier is the top of the path over the polar form, with that form's lattice held.", "known_errors": ["Against measurements, r²SCAN+rVV10's mean absolute error, as a share of their mean, is 0.4% for lattice constants (16 values; 8% in changes between like cases, with 15 of 16 the right way; mark met); 21% for polar displacements in the types of NbOI₂ and CuInP₂S₆ (8 values, mostly too low; 33% in changes between like cases, with 5 of 5 the right way; mark missed); 5% for the metals' pairing in NbOI₂'s type (3 values, mostly too high; 16% in changes between like cases, with 3 of 3 the right way; mark met); and it's right on whether one cell is polar, antipolar or centred for 17 of 17 compounds (mark met). The marks are our own, and were set beforehand. Nearly all those measurements are of bulk crystals, and some at room temperature. They don't include the lattices of SnS, SnSe, GeS or GeSe, on which the methods differ far more.", "Polarisations and barriers weren't checked against measurements. In an early sample of these monolayers, r²SCAN+rVV10's barriers differ from the RPA's by 4.6% (4 cases, mostly above, and 8% at worst). A barrier depends steeply on the lattice. Repeats with other shakes and four times the search found no lower form, and moved the relaxed barriers by up to 0.2 meV a cell in SnS, GeSe and In₂Se₃, and 2.5 meV (0.9%) in CuInP₂S₆.", "In an early sample, Quantum ESPRESSO differs from VASP by 0.1% (2 cases, mostly below, and 0.8% at worst) in the polarisation, and 3.0% (2 cases, and 47% at worst) in the barrier. Each such percentage is the sum of the differences' sizes over the sum of the values'. A later case can differ by more than the sample's worst.", "Band edges and gaps weren't checked against measurements. These methods' gaps, HSE06's included, are usually under a free layer's quasiparticle gap."], "verdict": {"r²SCAN+rVV10": "The polar form is a local minimum.", "r²SCAN": "The polar form is a local minimum.", "PBEsol": "The polar form is a local minimum.", "LDA": "The polar form survives a small shake, but its path of reversal runs downhill from it, with no barrier.", "methods_agree_on_whether_it_has_a_stable_polar_form": "no", "lower_forms": "Another form, listed below or met on the path of reversal, lies under it by at least 3 meV a cell in PBEsol and 4 meV a cell in LDA."}, "form_relaxed_from_a_polar_start": {"r²SCAN+rVV10": {"lattice_A": [4.336, 4.044], "thickness_A": 2.93, "polar_shift_A": 0.439}, "r²SCAN": {"lattice_A": [4.485, 4.025], "thickness_A": 2.91, "polar_shift_A": 0.525}, "PBEsol": {"lattice_A": [4.088, 4.126], "thickness_A": 2.78, "polar_shift_A": 0.17}, "LDA": {"lattice_A": [4.028, 4.081], "thickness_A": 2.81, "polar_shift_A": 0.128}, "r²SCAN+rVV10_bonds_A": ["Sn: 1 S at 2.56, 2 S at 2.69, 2 S at 3.32"], "tension_along_x_and_y_N_per_m": {"r²SCAN+rVV10": [0.32, 0.78], "r²SCAN": [0.31, 0.75], "PBEsol": [0.38, 0.87], "LDA": [0.36, 0.85]}, "polarisation_pC_per_m": {"r²SCAN+rVV10": 334.0, "r²SCAN": 375.0, "PBEsol": 150.0, "LDA": 120.0, "HSE06": 332.0}, "effective_charge_e": {"r²SCAN+rVV10": 4.2, "r²SCAN": 4.0, "PBEsol": 4.7, "LDA": 4.8, "HSE06": 4.1}, "gap_eV": {"r²SCAN+rVV10": 1.977, "r²SCAN": 2.022, "PBEsol": 1.199, "PBEsol with spin–orbit coupling": 1.162, "LDA": 1.134, "HSE06": 2.329}, "valence_and_conduction_edges_against_the_vacuum_above_eV": {"r²SCAN+rVV10": [-4.985, -3.007], "r²SCAN": [-5.054, -3.033], "PBEsol": [-4.548, -3.349], "PBEsol with spin–orbit coupling": [-4.547, -3.385], "LDA": [-4.647, -3.513], "HSE06": [-5.168, -2.839]}, "their_places": {"r²SCAN+rVV10": ["Γ", "0.80 of the way from Γ to Y"], "PBEsol with spin–orbit coupling": ["0.80 of the way from Γ to Y", "0.80 of the way from Γ to X"], "HSE06": ["Γ", "0.80 of the way from Γ to Y"]}}, "other_forms'_energies_on_that_lattice_meV_per_cell": {"with no polar shift": {"r²SCAN+rVV10": 127.96, "r²SCAN": 235.51, "PBEsol": 3.5, "LDA": 1.31, "HSE06": 118.09}, "with the shift turned along y": {"r²SCAN+rVV10": 101.87, "r²SCAN": 201.3, "PBEsol": -3.39, "LDA": -3.62}, "with the cell's two metals shifted opposite ways": {"r²SCAN+rVV10": 74.46, "r²SCAN": 97.19, "PBEsol": "relaxes to no shift", "LDA": "relaxes to no shift"}, "relaxed from a start with the two planes slid opposite ways, and the metals close together between the chalcogens": {"r²SCAN+rVV10": 392.41, "r²SCAN": 313.36, "PBEsol": 447.69, "LDA": 485.42}}, "reversal_with_the_lattice_held": {"barrier_meV_per_cell": {"r²SCAN+rVV10": 93.23, "r²SCAN": 157.89, "PBEsol": 0.16, "HSE06": 85.48}, "deeper_well": "In PBEsol this path passes through a deeper well, out of which the climb is greater than the barrier.", "methods_agree_that_the_top_is_above_the_polar_form": "yes", "route": {"r²SCAN+rVV10": "By the form with the cell's two metals shifted opposite ways, with a top on each side of that.", "r²SCAN": "By the form with the cell's two metals shifted opposite ways, with a top on each side of that.", "PBEsol": "By the form with the shift turned along y, with a top on each side of that."}, "r²SCAN+rVV10_path": {"note": "The second half is the first one's image.", "distance_over_all_atoms_A": [0.0, 0.15, 0.31, 0.49, 0.62, 0.79], "energy_meV_per_cell": [0.0, 26.8, 72.4, 93.2, 85.3, 74.5], "polar_shift_A": [0.44, 0.34, 0.24, 0.11, 0.04, 0.0], "bonds_at_the_top_A": ["Sn: 1 S at 2.54, 1 S at 2.75, 1 S at 2.94, 1 S at 3.05, 1 S at 3.22", "Sn: 1 S at 2.56, 1 S at 2.71, 1 S at 2.77, 1 S at 3.22, 1 S at 3.27"], "largest_force_left_at_the_top_eV_per_A": 0.005}}, "r²SCAN+rVV10_structure_relaxed_from_a_polar_start": {"cell_A": [[4.3359, 0.0, 0.0], [0.0, 4.044, 0.0], [0.0, 0.0, 17.0]], "fractional_positions": {"Sn": "0.0960 0.0000 0.5861; 0.5960 0.5000 0.4139", "S": "0.4949 0.5000 0.5625; 0.9949 0.0000 0.4375"}}, "run_times": ["r²SCAN+rVV10 relaxation in VASP, 3 runs (4 atoms): 449 to 1,069 s each on 16 vCPUs (AMD EPYC, Intel Xeon).", "r²SCAN+rVV10 relaxation in VASP, 6 runs (4 atoms): 215 to 1,038 s each on 8 vCPUs (AMD EPYC, Intel Xeon).", "r²SCAN+rVV10 single point and bands in VASP (4 atoms): 147 s on 16 vCPUs (Intel Xeon).", "r²SCAN+rVV10 elastic band in VASP, 2 runs (4 atoms): 346 to 2,003 s each on 32 vCPUs (AMD EPYC, Intel Xeon).", "r²SCAN+rVV10 Berry phases in VASP (4 atoms): 680 s on 16 vCPUs (AMD EPYC).", "r²SCAN relaxation in VASP, 6 runs (4 atoms): 138 to 554 s each on 8 vCPUs (AMD EPYC, Intel Xeon).", "r²SCAN single point and bands in VASP (4 atoms): 90 s on 16 vCPUs (Intel Xeon).", "r²SCAN relaxation in VASP, 2 runs (4 atoms): 309 to 538 s each on 16 vCPUs (AMD EPYC).", "r²SCAN elastic band in VASP (4 atoms): 1,456 s on 32 vCPUs (AMD EPYC).", "r²SCAN Berry phases in VASP (4 atoms): 458 s on 16 vCPUs (AMD EPYC).", "PBEsol relaxation in VASP, 8 runs (4 atoms): 137 to 428 s each on 8 vCPUs (AMD EPYC, Intel Xeon).", "PBEsol single point and bands in VASP (4 atoms): 80 s on 16 vCPUs (AMD EPYC).", "PBEsol single point and bands with spin–orbit coupling in VASP (4 atoms): 275 s on 32 vCPUs (AMD EPYC).", "PBEsol elastic band in VASP (4 atoms): 595 s on 32 vCPUs (AMD EPYC).", "PBEsol Berry phases in VASP (4 atoms): 185 s on 16 vCPUs (AMD EPYC).", "LDA relaxation in VASP, 8 runs (4 atoms): 58 to 416 s each on 8 vCPUs (AMD EPYC, Intel Xeon).", "LDA single point and bands in VASP (4 atoms): 57 s on 16 vCPUs (AMD EPYC).", "LDA elastic band in VASP (4 atoms): 450 s on 32 vCPUs (AMD EPYC).", "LDA Berry phases in VASP (4 atoms): 106 s on 16 vCPUs (Intel Xeon).", "HSE06 single point in VASP, 4 runs (4 atoms): 491 to 1,123 s each on 32 vCPUs (AMD EPYC).", "r²SCAN+rVV10 single points with spin in VASP (4 atoms): 473 s on 16 vCPUs (AMD EPYC).", "r²SCAN+rVV10 single points with spin in VASP (4 atoms): 623 s on 8 vCPUs (AMD EPYC).", "HSE06 Berry phases in VASP (4 atoms): 864 s on 16 vCPUs (AMD EPYC)."]}